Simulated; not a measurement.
{"formula": "ZnNiPt2O6", "space_group": "Cmmm", "property": "spin–orbit splittings at the band edges", "method": {"name": "r²SCAN with spin–orbit coupling", "program": "dft", "known_error": "In our tests on 11 semiconductors with no atom heavier than tellurium, r²SCAN's split-off energies were typically 5% under the measured ones (in Carrier and Wei, arXiv:cond-mat/0403409), while its gaps are usually too narrow, and its spin splittings have had only one test against measurement (Sakano et al., arXiv:1205.3005)."}, "notes": ["The bands, and so the gap, were made self-consistent with spin–orbit coupling, with no atom moved.", "The crystal has an inversion, which with time reversal keeps every level twofold, so no band's spins are split.", "Coordinates of k are in the reciprocal axes of the conventional cell.", "The remaining notes are on the crystal's structure and ground state.", "In a compound of low-spin Fe, Co or Ni without moments, the gap in r²SCAN+U can be too wide as well as too narrow."], "structure": {"cell": {"a": 6.932, "b": 9.758, "c": 3.136}, "sites": [["Zn", "2a", 0, 0, 0], ["Ni", "2b", 0.5, 0, 0], ["Pt", "4f", 0.25, 0.25, 0.5], ["O", "4j", 0, 0.1448, 0.5], ["O", "8p", 0.1971, 0.3739, 0]], "relaxed_in": "r²SCAN+U (U = 2.4 eV on Ni)", "starting_structure": "a calculated one, made by putting other elements into a structure from the Materials Project or the Crystallography Open Database and relaxing it with the learned potential PET-OMat"}, "values": {"r²SCAN_gap_without_the_coupling_eV": 0.87, "r²SCAN_gap_with_the_coupling_eV": 0.88, "valence_top_at": "zone-boundary point k = (0, 1, 0.5)", "conduction_bottom_at": "near k = (0, 0.67, 0.5)", "valence_spin_splitting_meV": 0, "valence_spin_splitting_coefficient_α_eV_Å": 0, "conduction_spin_splitting_meV": 0, "conduction_spin_splitting_coefficient_α_eV_Å": 0}, "ground_state": {"method": "r²SCAN+U", "program": "dft", "energy_above_hull_meV_per_atom": 51, "magnetic_order": "none"}, "notes_on_the_results": {"notes": ["Without the coupling, neither edge is a threefold level that lies clear of the other bands, so no split-off energy is given."]}, "run_times": {"this_property": ["r²SCAN single point, 2 runs (10 atoms): 6 s (96 k-points) and 10 s (384 k-points) on 4 vCPUs (AMD EPYC).", "r²SCAN single point with band energies (10 atoms, 240 k-points, bands at 197 k-points): 10 s on 16 vCPUs (AMD EPYC).", "r²SCAN single point with band energies, 2 runs (10 atoms, 240 k-points): 10 s (bands at 10 k-points) and 11 s (bands at 25 k-points) on 4 vCPUs (AMD EPYC).", "r²SCAN+SOC single point with band energies (10 atoms, 144 k-points, with a search for the band edges over many further k-points): 13 s on 16 vCPUs (AMD EPYC).", "Together these used 8.6 vCPU-minutes."]}}